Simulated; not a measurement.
{"formula": "MgMn2Rh3", "space_group": "P4/mmm", "property": "relaxed structure and formation energy", "method": {"name": "r²SCAN", "program": "dft", "known_error": "On magnetic metals in our tests, it missed measured formation enthalpies by 0.08 eV per atom and volumes by 2% on average. Its competing phases and elements may have used any of our builds. Put on one zero, their energies agreed within 0.13 meV per atom in nine of ten, but about one magnetic run in fifty ended in another state."}, "notes": ["A learned potential took the relaxation's first steps, and DFT finished it. No distortion of lower symmetry was looked for, except any that an order of spins or orbitals brings, so the crystal may be unstable against one.", "The hull is built from a list of measured and predicted phases of these elements, in the same method. Most of those were relaxed by a learned potential and then loosely by DFT, which in a few left the potential's cell as it was.", "In our tests the cohesive energies of 22 transition metals missed by 0.4 eV per atom on average, and a compound carries its elements' errors in proportion.", "The states at the Fermi level are averaged over about 0.1 eV.", "A label such as Rh1 counts that element's sites, in the structure's order.", "The formation energy is relative to hcp Mg, antiferromagnetic δ-Mn (lower in r²SCAN than its usual form) and fcc Rh.", "Our list of phases has no other structure of this formula, so none was compared.", "r²SCAN can give a metal moments that are too large, or that the real one lacks, and can choose the wrong order.", "r²SCAN's large moments on Mn made several metals' volumes over 5% too large in our tests."], "structure": {"cell": {"a": 3.053, "c": 9.103}, "sites": [["Mg", "1a", 0, 0, 0], ["Mn", "2g", 0, 0, 0.3358], ["Rh", "1d", 0.5, 0.5, 0.5], ["Rh", "2h", 0.5, 0.5, 0.1748]], "relaxed_in": "r²SCAN", "before_relaxation": {"source": "a calculated one from the Alexandria database", "space_group": "P4/mmm", "cell": {"a": 3.03, "c": 9.339}, "sites": [["Mg", "1a", 0, 0, 0], ["Mn", "2g", 0, 0, 0.3363], ["Rh", "1d", 0.5, 0.5, 0.5], ["Rh", "2h", 0.5, 0.5, 0.1799]]}}, "values": {"formation_energy_eV_per_atom": -0.445, "energy_above_hull_meV_per_atom": 8, "cohesive_energy_eV_per_atom": 4.53, "band_gap_eV": 0.0, "states_at_fermi_level_per_eV_per_atom": 0.78, "unenhanced_sommerfeld_coefficient_mJ_per_K2_per_mol_of_atoms": 1.84, "density_g_per_cm3": 8.67, "volume_Å3_per_atom": 14.14, "magnetic_order": "antiferromagnetic", "kind_of_order_is_decided_in_this_method": true, "net_moment_μB_per_formula_unit": 0.0, "dimensions_of_bonding": 3, "is_polar": false, "nearest_neighbours_Å": {"Mn–Rh": 2.61, "Mg–Rh": 2.68}, "neighbours": {"Mg": "8 Rh at 2.68 Å, 4 Mg at 3.05 Å and 2 Mn at 3.06 Å", "Mn": "8 Rh (4 at 2.61 and 4 at 2.63 Å), 5 Mn (1 at 2.99 and 4 at 3.05 Å) and 1 Mg at 3.06 Å", "Rh1": "8 Mn at 2.63 Å and 6 Rh (2 at 2.96 and 4 at 3.05 Å)", "Rh2": "4 Mn at 2.61 Å, 4 Mg at 2.68 Å and 5 Rh (1 at 2.96 and 4 at 3.05 Å)"}, "lowest_mixture_of_other_formulas": [{"formula": "MgMnRh2", "space_group": "Fm-3m", "share_of_atoms": 0.667, "formation_energy_eV_per_atom": -0.469, "structure_is_from": "the Materials Project"}, {"formula": "MnRh", "space_group": "Pm-3m", "share_of_atoms": 0.333, "formation_energy_eV_per_atom": -0.42, "structure_is_from": "the Materials Project"}], "energy_above_that_mixture_meV_per_atom": 8}, "notes_on_the_results": {"notes": ["The relaxed crystal is itself among the listed phases, one built by analogy with a form of MgTi₂Rh₃."]}, "run_times": {"relaxation_and_ground_state": ["The learned potential PET-OMat, first guess at the structure, which DFT may not use (6 atoms): 8 s on 4 vCPUs (AMD EPYC).", "r²SCAN single point, 17 runs (spin-polarised): from 8 s (6 atoms, 384 k-points, light settings) to 23 s (12 atoms, 192 k-points, light settings) on 4 vCPUs (AMD EPYC), summing to 4.3 min.", "r²SCAN single point (12 atoms, 512 k-points, spin-polarised): 10 s on 16 vCPUs (AMD EPYC).", "r²SCAN relaxation, 3 runs (spin-polarised): from 9 s (6 atoms, 432 k-points, 6 steps) to 12 s (6 atoms, 1,014 k-points, 6 steps) on 16 vCPUs (AMD EPYC), summing to 32 s.", "r²SCAN single point with band energies (12 atoms, 512 k-points, bands at 162 k-points, spin-polarised): 25 s on 16 vCPUs (AMD EPYC).", "Together these used 36 vCPU-minutes."]}}